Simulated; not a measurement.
{"formula": "BaCaO2", "space_group": "Pnma", "property": "dielectric response", "method": {"name": "r²SCAN perturbation theory, at 0 K", "program": "dft", "known_error": "In our tests against measurements, in r²SCAN, electronic permittivities of main-group and closed-shell compounds were typically 4% too high (65 crystals), and static ones under 20 were 4% off (85, mostly measured at room temperature)."}, "notes": ["The indices and the reflectance, at normal incidence, hold well below the gap and above the vibrations, and the polarisability is by Clausius and Mossotti's relation. A single permittivity is a mean over directions, and the single index and the reflectance follow from the mean electronic permittivity. The principal indices are listed lowest first, and the birefringence is their spread.", "Tensors have x along a and y in the plane of a and b, and a Born tensor is that of the atom at its site's listed position, with a row for each direction of the field. An element's sites are numbered in the structure's order.", "The listed frequencies are harmonic, at Γ and transverse, with each degenerate set given once. Stability away from Γ wasn't calculated.", "The remaining notes are on the crystal's structure and ground state.", "The gap in r²SCAN is typically 20 to 30% too narrow, by our tests."], "structure": {"cell": {"a": 6.256, "b": 3.713, "c": 12.127}, "sites": [["Ba", "4c", 0.0896, 0.25, 0.1421], ["Ca", "4c", 0.413, 0.25, 0.8926], ["O", "4c", 0.1561, 0.25, 0.752], ["O", "4c", 0.2158, 0.25, 0.4817]], "relaxed_in": "r²SCAN", "starting_structure": "a calculated one from the Materials Project"}, "values": {"static_permittivity": 17.2, "electronic_permittivity": 3.79, "ionic_permittivity": 13.4, "refractive_index": 1.95, "principal_refractive_indices": [1.926, 1.952, 1.962], "birefringence": 0.037, "reflectance_below_the_gap": 0.103, "electronic_polarisability_Å3_per_formula_unit": 8.1, "static_permittivity_tensor": [[17.9, 0, 0], [0, 18.8, 0], [0, 0, 15.0]], "electronic_permittivity_tensor": [[3.81, 0, 0], [0, 3.85, 0], [0, 0, 3.71]], "born_charges_e": [{"site": "Ba", "mean": 2.62, "tensor": [[2.66, 0, 0.05], [0, 2.81, 0], [-0.01, 0, 2.39]]}, {"site": "Ca", "mean": 2.21, "tensor": [[2.28, 0, 0.09], [0, 2.01, 0], [0.12, 0, 2.35]]}, {"site": "O1", "mean": -2.47, "tensor": [[-2.58, 0, 0.18], [0, -2.46, 0], [0.03, 0, -2.36]]}, {"site": "O2", "mean": -2.37, "tensor": [[-2.37, 0, 0.07], [0, -2.36, 0], [0.1, 0, -2.37]]}], "infrared_active_frequencies_cm-1": [81, 96, 111, 136, 159, 185, 185, 190, 208, 266, 292, 333, 342, 350, 422, 462, 469], "permittivity_that_each_adds": [0.06, 0.0, 2.14, 1.55, 2.85, 0.07, 0.02, 1.92, 0.53, 1.51, 0.84, 0.57, 0.46, 0.9, 0.01, 0.02, 0.0], "other_optical_frequencies_cm-1": [50, 61, 63, 67, 89, 98, 108, 110, 165, 170, 173, 180, 183, 195, 217, 222, 246, 256, 296, 316, 334, 351, 354, 355, 359, 361, 449, 502], "highest_polar_longitudinal_frequency_cm-1": 506}, "ground_state": {"method": "r²SCAN", "program": "dft", "energy_above_hull_meV_per_atom": 59, "magnetic_order": "none"}, "notes_on_the_results": {"notes": ["Of the 13.4 that the ions add to the mean permittivity, 2.85 comes from the vibration at 159 cm⁻¹ (kinetic energy 50% O, 31% Ba and 18% Ca), 2.14 from that at 111 cm⁻¹ (41% Ca, 33% Ba and 25% O) and 1.92 from that at 190 cm⁻¹ (92% O). The polar vibrations' mean frequency, weighted by what each adds and taken over inverse squares, is 166 cm⁻¹.", "The lowest optical vibration's kinetic energy is 89% Ba, and the highest one's 85% O and 14% Ca.", "The structure's symmetry forbids piezoelectricity."]}, "run_times": {"this_property": ["r²SCAN DFPT Γ-point phonons, permittivity and Born charges with their ground state (16 atoms, 30 k-points, further k-points of its own for the field's response): 34 s on 16 vCPUs (AMD EPYC)."]}}